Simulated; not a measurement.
{"formula": "Zr2Ir2Ge", "space_group": "C2/c", "property": "plasma frequency and Fermi velocity", "method": {"name": "r²SCAN", "program": "The DFT code and BoltzTraP2 26.3.1", "known_error": "In our tests on 28 metals, its plasma frequencies missed the measured ones by 13% in the median and were mostly too high, most of all in the magnets Fe and FeSn, at 1.7 and 2.6 times the measured."}, "notes": ["BoltzTraP2 interpolated the bands from 6954 irreducible k-points. The sums over the Fermi surface are at 300 K, without spin–orbit coupling. The plasma frequency is Drude's, unscreened. All electrons are taken to have one mean free path λ, which isn't calculated. Correlations that make electrons heavier are left out."], "values": {"plasma_frequency_eV": 2.47, "rms_fermi_velocity_1e5_m_per_s": 3.07, "resistivity_times_mean_free_path_1e-16_ohm_m2": 26.5, "lowest_plasma_frequency_eV": 1.89, "highest_plasma_frequency_eV": 2.88, "resistivity_times_mean_free_path_along_best_axis_1e-16_ohm_m2": 20.9, "resistivity_times_mean_free_path_along_worst_axis_1e-16_ohm_m2": 41.7}, "structure": {"cell": {"a": 9.509, "b": 5.604, "c": 6.917, "beta": 107.27}, "sites": [["Zr", "8f", 0.1586, 0.1186, 0.1552], ["Ir", "8f", 0.1269, 0.3855, 0.48], ["Ge", "4e", 0, 0.7208, 0.25]], "relaxed_in": "r²SCAN", "starting_structure": "a calculated one from the Alexandria database"}, "ground_state": {"method": "r²SCAN", "program": "dft", "energy_above_hull_meV_per_atom": 80, "magnetic_order": "none"}, "notes_on_the_results": {"notes": ["The plasma frequency is 2.88 eV at 2° from c, 2.54 along b and 1.89 at 2° from the normal to the bc plane, with a root mean square of 2.47. On their own k-mesh, these sums have 0.44 states per eV and atom at the Fermi level.", "The resistivity times λ is 20.9 × 10⁻¹⁶ Ω m² along c, 24.3 along b and 41.7 normal to the bc plane, with a harmonic mean of 26.5."]}, "run_times": {"this_property": ["r²SCAN single point with band energies, 14 runs (10 atoms, 245 k-points): from 8 s (bands at 320 k-points) to 59 s (bands at 1,390 k-points) on 16 vCPUs, summing to 8.4 min.", "BoltzTraP2, band interpolation and Boltzmann transport, 4 runs (10 atoms, 7 bands): from 3 s (128 irreducible k-points) to 30 s (2,414 irreducible k-points) on 4 vCPUs (Intel Xeon), summing to 42 s.", "BoltzTraP2, band interpolation and Boltzmann transport (10 atoms, 7 bands, 6,954 irreducible k-points): 2.1 min on 32 vCPUs (AMD EPYC).", "Together these used 3.4 vCPU-hours."]}}